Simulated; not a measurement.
{"formula": "SbAt3Br2Cl6", "space_group": "P-1", "property": "Mössbauer parameters", "of": {"nucleus": "121Sb"}, "method": {"name": "r²SCAN+rVV10", "program": "dft", "known_error": "In our tests its isomer shifts missed 16 measured ones by 0.5 mm/s on average, and its quadrupole couplings missed 83 measured ones of various elements, three of them Sb's, by 10% in the median."}, "notes": ["The parameters are for atoms at rest. Velocities are for the γ ray of 37.13 keV. The coupling is eQVzz, for the ground level's tabulated quadrupole moment Q of −543 mb (Stone, IAEA, INDC(NDS)-0833, 2021).", "The isomer shift is against InSb, from the density at the nucleus by a straight line that is fitted to the measured shifts of 16 sites. In our tests that line put InSb itself at +0.47 mm/s, and not at zero. How well it ranks similar crystals hasn't been tested.", "Spin–orbit coupling is left out, which can move the gradients at and beside Sb and At. In our tests it moved some heavy elements' by next to nothing, and Bi's in Bi₂Se₃ by over half.", "The remaining notes are on the crystal's structure and ground state.", "Nearly all the compounds of At from which the hull is built are copies of like elements' compounds, so a missing competing phase is likelier than usual.", "Spin–orbit coupling, left out unless a result names it, is strong in At. In our r²SCAN tests it raised four astatides' formation energies by 0.2 eV per At atom, lowered KAtF₄'s by as much, and narrowed the astatides' gaps by up to 0.9 eV.", "With spin–orbit coupling a gap in r²SCAN+rVV10 is usually too narrow, so it needn't be nearer the real one than the gap without."], "caution": "The crystal's structure or ground state is in some doubt; see the notes after the results.", "structure": {"cell": {"a": 7.308, "b": 7.275, "c": 7.756, "alpha": 86.83, "beta": 97.64, "gamma": 96.66}, "sites": [["Sb", "1a", 0, 0, 0], ["At", "1g", 0, 0.5, 0.5], ["At", "2i", 0.3368, 0.7333, 0.6867], ["Br", "2i", 0.4848, 0.2472, 0.5842], ["Cl", "2i", 0.1021, 0.0272, 0.2997], ["Cl", "2i", 0.1603, 0.7201, 1.0022], ["Cl", "2i", 0.274, 0.1906, 0.9364]], "relaxed_in": "r²SCAN+rVV10", "starting_structure": "a guess, made by putting other elements into another crystal's structure, with its cell estimated from like compounds, by learned potentials and a fit to DFT's volumes"}, "values": {"sites": {"Sb": {"isomer_shift_mm_per_s": 4.12, "quadrupole_coupling_mm_per_s": -4.33, "Vzz_1e21_V_per_m2": 9.87, "asymmetry": 0.6, "Vzz_axis": "towards a neighbouring Cl"}}}, "ground_state": {"method": "r²SCAN+rVV10", "program": "dft", "energy_above_hull_meV_per_atom": 12, "magnetic_order": "none"}, "notes_on_the_results": {"notes": ["By Löwdin's projections, Sb's valence shell holds 1.29 s and 2.16 p electrons, of which the p orbital along the axis of Vzz holds 0.71 electrons, and the two across it 0.72 each on average. These counts move charge from anions to cations, so they compare only between sites with like neighbours, and to about 0.03 electron. In our tests an imbalance of under 0.2 electron followed the gradient poorly. In a few test crystals an s electron was worth about −19 mm/s of shift, and a p electron +1.", "The remaining notes are on the crystal's structure and ground state.", "At its size, the gap in r²SCAN+rVV10 is typically 20 to 40% too narrow, by our tests, and can be under half the real one."]}, "run_times": {"this_property": ["r²SCAN+rVV10 single point with electric field gradients (12 atoms, 108 k-points): 8 s on 16 vCPUs (AMD EPYC).", "r²SCAN+rVV10 single point (12 atoms, 108 k-points): 11 s on 16 vCPUs (AMD EPYC).", "Together these used 5.1 vCPU-minutes."]}}